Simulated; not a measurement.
{"formula": "Cu3AsS4", "space_group": "Pmn2_1", "property": "shifts of the vibrations at Γ with pressure", "method": {"name": "harmonic modes at Γ, from force constants by perturbation theory in r²SCAN, in cells with 1% less and more volume, with the shape and atoms relaxed", "program": "The DFT code, with our own scripts for the modes and their slopes", "known_error": "In our tests on 14 insulators without moments, half of 62 measured slopes, all under 10 cm⁻¹ per GPa, were met within 0.4, and nine in ten within 1.1."}, "notes": ["A Grüneisen parameter is −d ln ν/d ln V, and a slope is that times the frequency over the bulk modulus, both at zero pressure and 0 K.", "In our tests, two codes' Grüneisen parameters differed by up to 0.15 for lines above 170 cm⁻¹, and mostly by up to 0.4 for those from 90 to 150, and none under 90 was compared. For a line near 90 cm⁻¹ that pressure softens fast, they were −5.9 and −4.4.", "Polar modes are taken at their transverse frequencies.", "The remaining notes are on the crystal's structure and ground state.", "r²SCAN puts Cu's and Ag's filled d levels too high, so such a compound's gap is typically 0.6 to 1.1 eV too narrow, and can close."], "structure": {"cell": {"a": 7.373, "b": 6.407, "c": 6.127}, "sites": [["Cu", "2a", 0, 0.1595, 0], ["Cu", "4b", 0.2494, 0.3285, 0.5047], ["As", "2a", 0, 0.83, 0.498], ["S", "2a", 0, 0.1575, 0.3719], ["S", "2a", 0, 0.8268, 0.8646], ["S", "4b", 0.2489, 0.6626, 0.3747]], "relaxed_in": "r²SCAN", "starting_structure": "a measured one from the Crystallography Open Database"}, "values": {"highest_mode_slope_cm-1_per_GPa": 7.1, "highest_mode_gruneisen_parameter": 1.66, "least_gruneisen_parameter_of_modes_from_50_cm-1": -0.7, "modes": [{"frequency_cm-1": 63, "symmetry": "A2", "allowed_in": "Raman", "gruneisen_parameter": -0.7, "slope_cm-1_per_GPa": -0.5, "kinetic_energy_and_motion": "Cu 77%, S 22%"}, {"frequency_cm-1": 69, "symmetry": "A2", "allowed_in": "Raman", "gruneisen_parameter": -0.7, "slope_cm-1_per_GPa": -0.6, "kinetic_energy_and_motion": "Cu 50%, As 26%, S 24%"}, {"frequency_cm-1": 71, "symmetry": "A1", "allowed_in": "Raman and infrared", "gruneisen_parameter": -0.4, "slope_cm-1_per_GPa": -0.3, "kinetic_energy_and_motion": "Cu 69%, S 24%"}, {"frequency_cm-1": 78, "symmetry": "B1", "allowed_in": "Raman and infrared", "gruneisen_parameter": 0.0, "slope_cm-1_per_GPa": 0.0, "kinetic_energy_and_motion": "Cu 83%, S 15%"}, {"frequency_cm-1": 81, "symmetry": "B1", "allowed_in": "Raman and infrared", "gruneisen_parameter": 0.9, "slope_cm-1_per_GPa": 0.9, "kinetic_energy_and_motion": "Cu 79%, S 16%"}, {"frequency_cm-1": 82, "symmetry": "B2", "allowed_in": "Raman and infrared", "gruneisen_parameter": 1.0, "slope_cm-1_per_GPa": 1.0, "kinetic_energy_and_motion": "Cu 85%"}, {"frequency_cm-1": 84, "symmetry": "A2", "allowed_in": "Raman", "gruneisen_parameter": 0.9, "slope_cm-1_per_GPa": 0.9, "kinetic_energy_and_motion": "Cu 80%, S 18%"}, {"frequency_cm-1": 85, "symmetry": "A1", "allowed_in": "Raman and infrared", "gruneisen_parameter": 0.4, "slope_cm-1_per_GPa": 0.4, "kinetic_energy_and_motion": "Cu 81%, S 16%"}, {"frequency_cm-1": 94, "symmetry": "A2", "allowed_in": "Raman", "gruneisen_parameter": 0.9, "slope_cm-1_per_GPa": 1.1, "kinetic_energy_and_motion": "Cu 76%"}, {"frequency_cm-1": 102, "symmetry": "B2", "allowed_in": "Raman and infrared", "gruneisen_parameter": 0.7, "slope_cm-1_per_GPa": 0.9, "kinetic_energy_and_motion": "Cu 55%, As 25%, S 19%"}, {"frequency_cm-1": 105, "symmetry": "A1", "allowed_in": "Raman and infrared", "gruneisen_parameter": 1.0, "slope_cm-1_per_GPa": 1.3, "kinetic_energy_and_motion": "Cu 54%, As 32%"}, {"frequency_cm-1": 107, "symmetry": "B2", "allowed_in": "Raman and infrared", "gruneisen_parameter": 1.0, "slope_cm-1_per_GPa": 1.4, "kinetic_energy_and_motion": "Cu 71%"}, {"frequency_cm-1": 111, "symmetry": "B1", "allowed_in": "Raman and infrared", "gruneisen_parameter": 0.9, "slope_cm-1_per_GPa": 1.3, "kinetic_energy_and_motion": "Cu 69%, As 18%"}, {"frequency_cm-1": 117, "symmetry": "A1", "allowed_in": "Raman and infrared", "gruneisen_parameter": 1.5, "slope_cm-1_per_GPa": 2.1, "kinetic_energy_and_motion": "Cu 74%, As 18%"}, {"frequency_cm-1": 137, "symmetry": "B2", "allowed_in": "Raman and infrared", "gruneisen_parameter": 2.4, "slope_cm-1_per_GPa": 4.0, "kinetic_energy_and_motion": "Cu 99%"}, {"frequency_cm-1": 142, "symmetry": "A2", "allowed_in": "Raman", "gruneisen_parameter": 2.0, "slope_cm-1_per_GPa": 3.5, "kinetic_energy_and_motion": "Cu 60%, As 24%, S 16%"}, {"frequency_cm-1": 151, "symmetry": "B1", "allowed_in": "Raman and infrared", "gruneisen_parameter": 2.4, "slope_cm-1_per_GPa": 4.5, "kinetic_energy_and_motion": "Cu 72%, As 17%"}, {"frequency_cm-1": 152, "symmetry": "B2", "allowed_in": "Raman and infrared", "gruneisen_parameter": 1.7, "slope_cm-1_per_GPa": 3.2, "kinetic_energy_and_motion": "Cu 52%, As 31%, S 18%"}, {"frequency_cm-1": 157, "symmetry": "A1", "allowed_in": "Raman and infrared", "gruneisen_parameter": 2.2, "slope_cm-1_per_GPa": 4.3, "kinetic_energy_and_motion": "Cu 62%, As 25%"}, {"frequency_cm-1": 172, "symmetry": "A1", "allowed_in": "Raman and infrared", "gruneisen_parameter": 1.85, "slope_cm-1_per_GPa": 3.9, "kinetic_energy_and_motion": "Cu 61%, As 28%"}, {"frequency_cm-1": 173, "symmetry": "B2", "allowed_in": "Raman and infrared", "gruneisen_parameter": 1.69, "slope_cm-1_per_GPa": 3.6, "kinetic_energy_and_motion": "Cu 44%, As 36%, S 20%"}, {"frequency_cm-1": 242, "symmetry": "A2", "allowed_in": "Raman", "gruneisen_parameter": 2.52, "slope_cm-1_per_GPa": 7.5, "kinetic_energy_and_motion": "S 78%, Cu 22%; stretches Cu–S"}, {"frequency_cm-1": 247, "symmetry": "A1", "allowed_in": "Raman and infrared", "gruneisen_parameter": 2.29, "slope_cm-1_per_GPa": 6.9, "kinetic_energy_and_motion": "S 80%, Cu 19%; stretches Cu–S"}, {"frequency_cm-1": 249, "symmetry": "B1", "allowed_in": "Raman and infrared", "gruneisen_parameter": 2.23, "slope_cm-1_per_GPa": 6.8, "kinetic_energy_and_motion": "S 76%, Cu 21%; stretches Cu–S"}, {"frequency_cm-1": 254, "symmetry": "B2", "allowed_in": "Raman and infrared", "gruneisen_parameter": 2.11, "slope_cm-1_per_GPa": 6.6, "kinetic_energy_and_motion": "S 77%, Cu 16%; stretches Cu–S"}, {"frequency_cm-1": 256, "symmetry": "A2", "allowed_in": "Raman", "gruneisen_parameter": 2.08, "slope_cm-1_per_GPa": 6.5, "kinetic_energy_and_motion": "S 88%; stretches Cu–S"}, {"frequency_cm-1": 261, "symmetry": "A1", "allowed_in": "Raman and infrared", "gruneisen_parameter": 2.14, "slope_cm-1_per_GPa": 6.9, "kinetic_energy_and_motion": "S 76%, Cu 16%; stretches Cu–S"}, {"frequency_cm-1": 262, "symmetry": "B2", "allowed_in": "Raman and infrared", "gruneisen_parameter": 2.19, "slope_cm-1_per_GPa": 7.1, "kinetic_energy_and_motion": "S 91%; stretches Cu–S"}, {"frequency_cm-1": 265, "symmetry": "B1", "allowed_in": "Raman and infrared", "gruneisen_parameter": 2.19, "slope_cm-1_per_GPa": 7.1, "kinetic_energy_and_motion": "S 86%; stretches Cu–S"}, {"frequency_cm-1": 278, "symmetry": "B2", "allowed_in": "Raman and infrared", "gruneisen_parameter": 2.06, "slope_cm-1_per_GPa": 7.0, "kinetic_energy_and_motion": "S 86%; stretches Cu–S"}, {"frequency_cm-1": 279, "symmetry": "A2", "allowed_in": "Raman", "gruneisen_parameter": 2.19, "slope_cm-1_per_GPa": 7.5, "kinetic_energy_and_motion": "S 82%, Cu 16%; stretches Cu–S"}, {"frequency_cm-1": 283, "symmetry": "A1", "allowed_in": "Raman and infrared", "gruneisen_parameter": 1.83, "slope_cm-1_per_GPa": 6.4, "kinetic_energy_and_motion": "S 97%; stretches Cu–S"}, {"frequency_cm-1": 285, "symmetry": "B1", "allowed_in": "Raman and infrared", "gruneisen_parameter": 1.81, "slope_cm-1_per_GPa": 6.3, "kinetic_energy_and_motion": "S 95%; stretches Cu–S"}, {"frequency_cm-1": 292, "symmetry": "A1", "allowed_in": "Raman and infrared", "gruneisen_parameter": 2.06, "slope_cm-1_per_GPa": 7.4, "kinetic_energy_and_motion": "S 85%; stretches Cu–S"}, {"frequency_cm-1": 296, "symmetry": "B2", "allowed_in": "Raman and infrared", "gruneisen_parameter": 1.79, "slope_cm-1_per_GPa": 6.5, "kinetic_energy_and_motion": "S 94%; stretches Cu–S"}, {"frequency_cm-1": 302, "symmetry": "A2", "allowed_in": "Raman", "gruneisen_parameter": 2.04, "slope_cm-1_per_GPa": 7.5, "kinetic_energy_and_motion": "S 87%; stretches Cu–S"}, {"frequency_cm-1": 307, "symmetry": "B1", "allowed_in": "Raman and infrared", "gruneisen_parameter": 1.81, "slope_cm-1_per_GPa": 6.8, "kinetic_energy_and_motion": "S 81%; stretches Cu–S"}, {"frequency_cm-1": 309, "symmetry": "A1", "allowed_in": "Raman and infrared", "gruneisen_parameter": 1.69, "slope_cm-1_per_GPa": 6.4, "kinetic_energy_and_motion": "S 98%; stretches As–S"}, {"frequency_cm-1": 322, "symmetry": "B1", "allowed_in": "Raman and infrared", "gruneisen_parameter": 1.89, "slope_cm-1_per_GPa": 7.5, "kinetic_energy_and_motion": "S 74%, As 24%; stretches As–S"}, {"frequency_cm-1": 324, "symmetry": "B2", "allowed_in": "Raman and infrared", "gruneisen_parameter": 1.8, "slope_cm-1_per_GPa": 7.2, "kinetic_energy_and_motion": "S 95%"}, {"frequency_cm-1": 332, "symmetry": "A2", "allowed_in": "Raman", "gruneisen_parameter": 1.52, "slope_cm-1_per_GPa": 6.2, "kinetic_energy_and_motion": "S 70%, As 29%; stretches As–S"}, {"frequency_cm-1": 339, "symmetry": "A1", "allowed_in": "Raman and infrared", "gruneisen_parameter": 1.69, "slope_cm-1_per_GPa": 7.0, "kinetic_energy_and_motion": "S 70%, As 30%; stretches As–S"}, {"frequency_cm-1": 345, "symmetry": "A1", "allowed_in": "Raman and infrared", "gruneisen_parameter": 1.7, "slope_cm-1_per_GPa": 7.2, "kinetic_energy_and_motion": "S 76%, As 24%; stretches As–S"}, {"frequency_cm-1": 347, "symmetry": "B2", "allowed_in": "Raman and infrared", "gruneisen_parameter": 1.65, "slope_cm-1_per_GPa": 7.0, "kinetic_energy_and_motion": "S 69%, As 31%; stretches As–S"}, {"frequency_cm-1": 348, "symmetry": "B2", "allowed_in": "Raman and infrared", "gruneisen_parameter": 1.66, "slope_cm-1_per_GPa": 7.1, "kinetic_energy_and_motion": "S 70%, As 30%; stretches As–S"}], "bulk_modulus_GPa": 81, "percent_change_of_axes_for_1_percent_of_volume": {"a": 0.37, "b": 0.34, "c": 0.29}}, "ground_state": {"method": "r²SCAN", "program": "dft", "energy_above_hull_meV_per_atom": 24, "magnetic_order": "none"}, "notes_on_the_results": {"notes": ["A separate calculation of its harmonic spectrum, by frozen waves, found no imaginary mode at its own wavevectors."]}, "run_times": {"this_property": ["r²SCAN relaxation in a fixed cell, 6 runs (16 atoms, 150 k-points): from 15 s (1 step) to 38 s (5 steps) on 16 vCPUs (AMD EPYC), summing to 2.6 min.", "r²SCAN DFPT Γ-point phonons with their ground state, 3 runs (16 atoms, 150 k-points): 60 to 85 s each on 16 vCPUs (AMD EPYC), summing to 3.8 min.", "Together these used 1.7 vCPU-hours."]}}